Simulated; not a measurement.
{"formula": "LiTl2US4", "space_group": "P2/m", "property": "altermagnetism and spin splitting", "method": {"name": "r²SCAN", "program": "dft", "known_error": "Its classing of a given order agreed with a second analysis for all 137 antiferromagnets in our tests, so it is as sure as the calculated order and structure."}, "notes": ["The values leave out spin–orbit coupling.", "The remaining notes are on the crystal's structure and ground state.", "A partly filled 5f shell has several states in r²SCAN, and a calculation can end in one that is up to 0.1 eV per atom above the lowest, with another gap and another ranking of the magnetic orders.", "The moments on uranium are the spins alone, without the orbital moment, which opposes the spin and is usually as large or larger. The real moments on uranium, and their order, may be quite different, or they may vanish.", "r²SCAN puts the filled 5f levels of uranium too high and the empty ones too low, so the real gap may be much wider than r²SCAN's.", "The ground state's two gaps alone don't show whether spin–orbit coupling has inverted the bands.", "With spin–orbit coupling a gap in r²SCAN is usually too narrow, unless the bands are inverted, so it needn't be nearer the real one than the gap without.", "r²SCAN can choose the wrong magnetic order, or give one to a crystal that really has none."], "values": {"is_altermagnet": false, "largest_spin_moment_within_a_sphere_μB": 1.19}, "structure": {"cell": {"a": 6.578, "b": 4.062, "c": 7.754, "beta": 106.65}, "sites": [["Li", "1a", 0, 0, 0], ["Tl", "1f", 0, 0.5, 0.5], ["Tl", "1g", 0.5, 0, 0.5], ["U", "1e", 0.5, 0.5, 0], ["S", "2m", 0.273, 0, 0.8084], ["S", "2n", 0.2539, 0.5, 0.1967]], "relaxed_in": "r²SCAN", "starting_structure": "a calculated one from the Alexandria database"}, "ground_state": {"method": "r²SCAN", "program": "dft", "energy_above_hull_meV_per_atom": 16, "magnetic_order": "antiferromagnetic"}, "notes_on_the_results": {"notes": ["In the calculated order, spins are opposed in all of the U–U pairs at 4.06 Å. The real crystal's pattern can be another.", "It isn't an altermagnet, since a translation takes one spin's atoms to the other's, which makes the two spins' bands the same at every k-point. None of the orders that were searched is one."]}}